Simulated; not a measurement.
{"formula": "PbTe", "space_group": "Fm-3m", "property": "point defect", "of": {"defect": "Te on Pb's site"}, "method": {"name": "r²SCAN+rVV10 supercell at one k-point, searched from several starting structures in PBEsol, corrected for its size, and set against HSE06's band edges", "program": "VASP 6.6.1, with our DFT code for the band edges and the permittivity, and pydefect 0.10.1 for the correction", "known_error": "This sort of defect wasn't checked systematically, but donors' levels deeper than 0.1 eV were 0.4 eV from measured ones on average, and anion vacancies' 0.6 eV; formation energies were 0.5 eV off for Schottky and Frenkel pairs, nearly all in halides, and a like calculation of neutral oxygen vacancies was 0.8 eV off."}, "notes": ["Charges from +2 to −2 were calculated, in a supercell of 54 atoms whose images lie 13.8 Å apart. There, at one mean-value k-point, away from Γ, VASP relaxed 19 defect structures with PBEsol, and then, with r²SCAN+rVV10, the best at each charge that the defect held. A relaxation stops, often at its first step in the second functional, once it is predicted to gain under 4 meV more in the first or 8 meV in the second, and that gain is counted. One that runs out of steps may have up to 50 meV left. The size correction (after Kumagai and Oba) uses a static permittivity of over 200.", "Only the nearest neighbours are listed, so longer bonds may be left out.", "The remaining notes are on the crystal's structure and ground state.", "The ground state's two gaps alone don't show whether spin–orbit coupling has inverted the bands.", "Without spin–orbit coupling, the gap in r²SCAN+rVV10 of a compound of Pb, Bi or Po can be far wider than the real one, as it is in PbTe and Bi₂Te₃.", "With spin–orbit coupling a gap in r²SCAN+rVV10 is usually too narrow, unless the bands are inverted, so it needn't be nearer the real one than the gap without."], "caution": "The crystal's structure or ground state is in some doubt; see the notes after the results.", "structure": {"cell": {"a": 6.491}, "sites": [["Pb", "4a", 0, 0, 0], ["Te", "4b", 0.5, 0.5, 0.5]], "relaxed_in": "r²SCAN+rVV10", "starting_structure": "a calculated one from the Materials Project"}, "values": {"host_band_gap_eV": 1.15, "stable_charges": [2, 1, -2], "further_charges_may_be_stable": true, "transition_levels": [{"charges": "+2/+1", "above_valence_band_eV": 0.49, "below_conduction_band_eV": 0.66}, {"charges": "+1/-2", "above_valence_band_eV": 0.57, "below_conduction_band_eV": 0.58}], "formation_energy_with_fermi_level_at_valence_band_top_eV": {"+2": -0.01, "+1": 0.48, "0": 1.09, "-1": 1.67, "-2": 2.19}, "formation_energy_with_fermi_level_in_mid_gap_eV": 1.04, "growth_for_these_energies": {"favours_the_defect": "most", "chemical_potentials_from_elements_at_0_K_eV": {"Te": 0.0, "Pb": -0.98}, "in_equilibrium_with": ["elemental Te"]}, "opposite_growth": {"chemical_potentials_from_elements_at_0_K_eV": {"Te": -0.98, "Pb": 0.0}, "in_equilibrium_with": ["elemental Pb"], "adds_to_formation_energy_eV": 1.96}, "unpaired_electrons": {"+2": 0, "+1": 1, "-2": 0}, "capture_of_a_carrier": {"charge_before": 0, "captures": "hole", "zero_phonon_line_eV": 0.6, "relaxation_energy_eV": 0.44, "mean_phonon_energy_meV": 6, "huang_rhys_factor": 76.1, "classical_barrier_to_nonradiative_capture_eV": 0.02, "emission_peak_if_radiative_eV": null, "emission_width_at_300_K_eV": null}}, "ground_state": {"method": "r²SCAN+rVV10", "program": "our DFT code", "energy_above_hull_meV_per_atom": 0, "magnetic_order": "none"}, "notes_on_the_results": {"notes": ["Aligned by the mean electrostatic potential, HSE06's valence-band top lies 0.13 eV below r²SCAN+rVV10's, and its conduction-band bottom 0.01 eV above r²SCAN+rVV10's, whose gap is 1.02 eV with the supercell's settings. These values leave out spin–orbit coupling, which narrows the ground state's gap by 0.93 eV. Unless it is said below, a deep level stays put while those edges move, so its depth changes by that edge's shift.", "The level (+1/−2) takes more than one electron at once, but there the charge 0 lies 0.04 eV higher and −1 lies 0.05 eV higher, so near that a negative U isn't shown.", "At a charge of +2, it has 6 Te at 2.91 to 3.37 Å, where Pb had 6 Te at 3.25 Å. At a charge of +1, with one unpaired electron and 58% of the atoms' spin on two Te, it has 6 Te at 2.89 to 3.43 Å, where Pb had 6 Te at 3.25 Å. At a charge of −2, it has 2 Te at 2.70 to 3.44 Å and 2 Pb at 3.09 to 3.16 Å, where Pb had 6 Te at 3.25 Å (of which 4 Te are now 3.70 to 4.64 Å away), and lies 1.7 Å off the site, and one Te atom has moved 1.0 Å away from the defect's site.", "At a charge of 0 it or the atoms near it can rearrange, but the best such structure that was found misses being stable by 0.04 eV where it comes nearest: it has 3 Te at 2.94 Å and 1 Pb at 3.57 Å, where Pb had 6 Te at 3.25 Å (of which 3 Te are now 3.97 to 4.13 Å away), and lies 1.3 Å off the site.", "At a charge of 0 the defect can capture a hole from the valence-band top, which frees 0.60 eV. The atoms then move, by 17.3 amu^½ Å in mass-weighted distance, and give 0.44 eV to phonons, so the emission peaks at 0.17 eV. Of that relaxation, 0.03 eV is the correction for the cell's size, mostly for the ions' polarisation beyond it. The motion and its forces are only those within the cell. By the forces that set off that motion, the phonons' mean energy is 6 meV, and so the Huang–Rhys factor is 76. That makes the band 0.12 eV wide at half its height in the cold, and 0.35 eV at 300 K. The two states' parabolas cross 0.02 eV up, which is the classical barrier to capture without light. Any error in HSE06's gap passes into these energies. This capture is at the level (+1/0), 0.60 eV above the valence-band top and 0.55 eV below the conduction-band bottom. That isn't among the levels above, since the state at a charge of 0 misses being stable by 0.04 eV where it comes nearest. In that state, it has 3 Te at 2.94 Å and 1 Pb at 3.57 Å, where Pb had 6 Te at 3.25 Å (of which 3 Te are now 3.97 to 4.13 Å away), and lies 1.3 Å off the site. Stiff modes rule the phonons' mean energy, so the Huang–Rhys factor is a lower bound. By these energies so much of what the capture frees goes to phonons that it would hardly give light, so its peak and width are only for information. In our tests in GaN, this method's emission peaks were 0.15 to 0.9 eV too low.", "With the Fermi level less than 0.05 eV below the conduction-band bottom its energy is below zero, so it would form until it had pushed the Fermi level back.", "The remaining notes are on the crystal's structure and ground state.", "The crystal's relaxation moved far from the starting structure.", "The crystal's relaxation began in space group Pnma with 8 atoms in the primitive cell, and ended within 0.03 Å of the higher symmetry of space group Fm-3m."]}, "run_times": {"this_property": ["Our DFT code, r²SCAN single point, 2 runs (2 atoms): 3 s (8×8×8 k-mesh) and 6 s (5×5×5 k-mesh) on 4 vCPUs (Intel Xeon).", "Our DFT code, r²SCAN single point with band energies, 3 runs (2 atoms): from 3 s (5×5×5 k-mesh, bands at 47 k-points) to 6 s (5×5×5 k-mesh, bands at 13 k-points) on 4 vCPUs, summing to 13 s.", "Our DFT code, HSE06 single point with band energies (2 atoms, 6×6×6 k-mesh, bands at 1 k-point): 8 s on 16 vCPUs (AMD EPYC).", "Our DFT code, r²SCAN DFPT Γ-point phonons, permittivity and Born charges with their ground state (2 atoms, 7×7×7 k-mesh, 11×11×11 k-mesh for the density and further k-points of its own for the field's response): 46 s on 4 vCPUs (AMD EPYC).", "Our DFT code, r²SCAN DFPT Γ-point phonons with their ground state (2 atoms, 11×11×11 k-mesh): 12 s on 4 vCPUs (AMD EPYC).", "pydefect, finite-size charge corrections, 21 runs: 2 to 4 s each on 4 vCPUs (AMD EPYC), summing to 62 s.", "Its runs, timed or not, include those on the perfect crystal, and any on an element, but not those behind its hull of competing phases."]}}